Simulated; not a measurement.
{"formula": "MnU2O2Se3", "space_group": "I4/mmm", "property": "band gap", "method": {"name": "HSE06, without phonons or spin–orbit coupling", "program": "dft", "known_error": "In our tests HSE06 and r²SCAN disagreed on which magnets are half-metals, as on Co₂MnSi and Co₂FeSi, and we have no test of one spin's gap against measurement."}, "notes": ["HSE06 exaggerates a metal's splitting of the spins, and can make a half-metal of one that really has no such gap, or no moments.", "The calculation keeps the crystal's symmetry, so it could miss a gap that needs orbitals or charges to order, or atoms to pair.", "The remaining notes are on the crystal's structure and ground state.", "A partly filled 5f shell has several states in r²SCAN, and a calculation can end in one that is up to 0.1 eV per atom above the lowest, with another gap and another ranking of the magnetic orders.", "The ground state's moments on uranium are the spins alone, without the orbital moments that spin–orbit coupling brings. The real moments on uranium, and their order, may be quite different, or they may vanish.", "r²SCAN puts the filled 5f levels of uranium too high and the empty ones too low, which can close a gap, and then makes its magnetic order unreliable.", "Without a U, r²SCAN can turn an insulating sulfide or selenide with moments into a metal, as r²SCAN did GaV₄S₈ in our tests, though most such metals had no gap in HSE06 either.", "r²SCAN can give a metal moments that are too large, or that the real one lacks, and can choose the wrong order."], "caution": "Some of these results are doubtful; see the notes after them.", "values": {"band_gap_eV": 0.0, "gap_of_one_spin_eV": 1.41}, "structure": {"cell": {"a": 3.874, "c": 20.543}, "sites": [["Mn", "2a", 0, 0, 0], ["U", "4e", 0, 0, 0.3141], ["O", "4d", 0, 0.5, 0.25], ["Se", "2b", 0, 0, 0.5], ["Se", "4e", 0, 0, 0.1233]], "relaxed_in": "r²SCAN", "starting_structure": "a calculated one, made by putting other elements into a structure from the Materials Project or the Crystallography Open Database and relaxing it with the learned potential PET-OMat"}, "ground_state": {"method": "r²SCAN", "program": "dft", "energy_above_hull_meV_per_atom": 45, "band_gap_eV": 0.0, "band_gap_with_spin_orbit_eV": 0.0, "magnetic_order": "ferromagnetic"}, "notes_on_the_results": {"notes": ["It is a half-metal in HSE06: the minority spin has a gap of 1.41 eV, with the Fermi level about 1.1 eV above the gap's lower edge.", "HSE06's state is the lower of two that were found with the d or f orbitals filled differently, by 8 meV per atom.", "In r²SCAN it is a half-metal too.", "The remaining notes are on the crystal's structure and ground state.", "Spin–orbit coupling takes the ground state's density of states at the Fermi level from 0.43 to 0.34 per eV per atom."]}, "run_times": {"this_property": ["HSE06 single point with band energies, 4 runs (8 atoms, 147 k-points, bands at 8 k-points, spin-polarised): 5.1 to 32 min each on 16 vCPUs, summing to 82 min.", "PBEsol+U single point, 4 runs (8 atoms, 25 k-points, spin-polarised): 14 to 52 s each on 4 vCPUs (Intel Xeon), summing to 1.8 min.", "PBEsol+U search for the lowest filling of the orbitals (8 atoms, 25 k-points, spin-polarised, light settings): 4.1 min on 4 vCPUs (Intel Xeon).", "Together these used 22 vCPU-hours."]}}